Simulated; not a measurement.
{"material": "amorphous Si₇₈K₂₂ oxide", "family": "silicate glasses and oxynitrides", "design": {"base": "Si", "second": "K", "second_percent": 22, "third": null, "third_percent": 0, "fourth": null, "fourth_percent": 0, "nitrogen": 0}, "nominal_atomic_percent": {"K": 8.24, "O": 62.55, "Si": 29.21}, "method": "One cell of this glass, which learned potentials quenched from the melt and DFT then relaxed. One cell's values scatter about the glass's. Springs kept the hot anions from pairing. So fast a quench leaves more disorder than a real glass has, and the composition may really crystallise or unmix. VASP then calculated the cells in r²SCAN+rVV10 at one k-point, without spin. A cell counts as relaxed if no force is over 0.15 eV/Å. A learned potential proposes how the ions follow a strain or a field, and directions in which it slides are pinned. That can leave one cell's modulus a fifth too high. The moduli are Voigt's averages, an upper bound. Neighbours are counted within 1.32 times the cation's usual distance to its three nearest anions, and their means are over the cations. The mean bond length averages each kind of bond's median. The formation energy is from the elements' crystals and molecules, whose runs had their own cutoff and k-meshes, with no correction. The electrons' responses are plain r²SCAN's. The spectrum is of independent electrons on a finer mesh, with the empty bands raised by HSE06's shift. Tauc's line is fitted where α is 30,000 to 200,000 per cm, and no gap is given where it ends well below the cells' lowest transitions. The index is at 633 nm, from ε∞ in a finite field, with that spectrum's dispersion.", "check_against_measurements": {"summary": "Against measurements on dense films and bulk glasses of oxides and oxynitrides, this method's mean error, and its root-mean-square error in a change, were: density 1% low and 5% (45 cases); Young's modulus 18% low and 21% (29 cases); index 1% high and 3% (34 cases); dielectric constant κ 3% low and 37% (76 cases); Tauc gap 13% low and 23% (31 cases, and 1 with no value). Over amorphous materials of all sorts, they were 1% high and 2% for 50 bond lengths, and 1% high and 13% for 53 coordination numbers. No formation energy or thermal conductivity was compared.", "properties": {"density": {"bar": "met", "least_change_taken_as_resolved": "12%"}, "Young's modulus": {"bar": "missed, with an error in a change of 21% (23% among films), against a bar of 11% and 64% for predicting no change", "least_change_taken_as_resolved": "26%"}, "refractive index": {"bar": "missed, with an error in a change of 4.1% among films, against a bar of 3.5% and 19% for predicting no change", "least_change_taken_as_resolved": "7%"}, "dielectric constant κ": {"bar": "missed, with an error in a change of 37% (45% among films), against a bar of 15% and 90% for predicting no change", "least_change_taken_as_resolved": "45%"}, "Tauc gap": {"bar": "missed, with an error in a change of 23%, against a bar of 9% and 39% for predicting no change", "least_change_taken_as_resolved": "26%"}, "mean bond length": {"bar": "missed, with an error in a change of 2.7% among films, against a bar of 2% and 22% for predicting no change", "least_change_taken_as_resolved": "4%"}, "mean coordination number": {"bar": "missed, with an error in a change of 13% (15% among films), against a bar of 10% and 69% for predicting no change", "least_change_taken_as_resolved": "17%"}}}, "atoms_in_the_cell": {"K": 8, "O": 62, "Si": 29}, "density_g_per_cm3": 2.231, "youngs_modulus_gpa": 51.235, "mean_coordination": 4.432, "mean_bond_length_angstrom": 1.967, "formation_energy_ev_per_atom": -2.892, "static_dielectric_constant": 4.781, "refractive_index": 1.464, "tauc_gap_ev": 6.578, "bulk_modulus_gpa": 29.263, "shear_modulus_gpa": 21.203, "electronic_dielectric_constant": 2.117, "hse06_gap_between_levels_at_gamma_ev": 5.442, "failures": [], "structure_from_the_learned_potential": {"cubic_cell_side_angstrom": 11.658, "positions_angstrom": {"K": [[6.457, 8.86, 5.388], [5.276, 8.294, 11.328], [4.747, 3.526, 2.016], [2.855, 7.61, 6.096], [10.285, 10.405, 6.107], [2.819, 10.125, 3.499], [10.055, 6.852, 1.41], [7.857, 5.339, 5.057]], "O": [[1.712, 11.573, 0.452], [8.885, 11.645, 10.694], [8.522, 8.706, 6.992], [4.724, 0.022, 8.18], [11.597, 5.332, 6.705], [4.553, 4.626, 8.171], [4.364, 10.015, 9.801], [7.527, 2.321, 11.229], [1.203, 6.613, 8.678], [1.025, 6.639, 1.858], [2.333, 3.46, 8.92], [11.389, 4.817, 2.672], [1.273, 5.739, 4.477], [9.666, 3.258, 3.98], [3.679, 2.393, 6.975], [11.125, 10.36, 11.197], [8.51, 4.96, 10.508], [9.342, 3.945, 1.322], [1.019, 9.211, 1.387], [3.289, 2.24, 4.408], [8.005, 7.223, 9.207], [5.4, 6.359, 1.708], [3.824, 0.785, 10.717], [1.863, 3.648, 2.765], [4.431, 7.823, 3.85], [7.107, 2.837, 6.557], [1.161, 1.12, 3.56], [10.391, 7.233, 8.12], [9.808, 2.972, 10.708], [3.572, 6.522, 9.769], [1.166, 9.912, 5.554], [4.781, 9.004, 7.225], [11.018, 2.171, 2.055], [0.9, 3.224, 5.187], [6.038, 3.59, 4.261], [1.664, 5.082, 10.877], [11.305, 11.202, 2.037], [1.585, 7.666, 11.101], [9.105, 3.616, 8.126], [7.896, 6.319, 2.743], [7.04, 4.469, 0.807], [7.74, 1.482, 4.372], [4.082, 4.131, 10.724], [7.487, 6.961, 0.187], [6.045, 5.832, 9.991], [2.047, 2.487, 11.406], [7.957, 1.359, 8.656], [3.105, 5.682, 2.72], [11.036, 4.896, 9.256], [9.421, 1.732, 6.328], [10.252, 0.67, 4.109], [1.391, 0.641, 9.637], [10.722, 11.44, 8.803], [5.426, 1.156, 5.381], [6.333, 0.195, 10.38], [2.485, 4.754, 6.595], [3.094, 0.036, 5.78], [0.84, 0.481, 7.08], [2.501, 10.211, 7.855], [11.321, 2.357, 8.632], [3.33, 7.951, 1.456], [9.448, 9.293, 9.493]], "Si": [[6.51, 2.353, 5.068], [0.24, 0.869, 8.527], [1.835, 10.929, 6.538], [7.726, 1.044, 10.251], [10.364, 3.601, 2.494], [4.865, 11.594, 9.805], [9.041, 8.157, 8.357], [4.128, 6.938, 2.588], [10.282, 3.463, 9.267], [3.883, 1.434, 5.695], [1.425, 5.303, 2.861], [9.274, 1.833, 4.696], [7.003, 5.961, 1.506], [10.01, 10.68, 10.046], [11.346, 0.871, 2.925], [1.785, 2.577, 3.955], [8.365, 2.36, 7.442], [1.094, 4.75, 5.734], [7.563, 6.239, 10.38], [4.623, 5.263, 9.662], [2.5, 3.743, 10.515], [1.973, 6.482, 10.087], [1.774, 7.812, 1.052], [0.447, 10.597, 0.779], [2.233, 0.93, 10.956], [8.422, 3.699, 11.617], [3.271, 3.785, 7.625], [11.415, 6.02, 8.177], [4.116, 10.087, 8.11]]}}, "structure_relaxed_by_dft": {"cubic_cell_side_angstrom": 11.641, "positions_angstrom": {"K": [[6.425, 8.881, 5.401], [5.271, 8.282, 11.306], [4.736, 3.515, 2.014], [2.847, 7.583, 6.1], [10.268, 10.387, 6.094], [2.808, 10.097, 3.492], [10.056, 6.833, 1.382], [7.828, 5.354, 5.063]], "O": [[1.708, 11.571, 0.461], [8.868, 11.612, 10.692], [8.49, 8.72, 6.986], [4.713, 0.009, 8.169], [11.575, 5.308, 6.688], [4.557, 4.595, 8.16], [4.322, 10.006, 9.811], [7.52, 2.312, 11.223], [1.198, 6.618, 8.649], [1.039, 6.627, 1.84], [2.329, 3.45, 8.914], [11.376, 4.816, 2.664], [1.276, 5.729, 4.467], [9.665, 3.261, 3.99], [3.667, 2.373, 6.962], [11.123, 10.343, 11.174], [8.502, 4.948, 10.496], [9.323, 3.937, 1.329], [1.04, 9.204, 1.385], [3.294, 2.228, 4.39], [8.006, 7.213, 9.2], [5.402, 6.35, 1.717], [3.812, 0.806, 10.699], [1.858, 3.635, 2.741], [4.415, 7.81, 3.862], [7.088, 2.826, 6.549], [1.174, 1.102, 3.538], [10.366, 7.224, 8.079], [9.8, 2.964, 10.695], [3.573, 6.512, 9.736], [1.157, 9.889, 5.538], [4.758, 8.96, 7.252], [10.999, 2.167, 2.055], [0.898, 3.207, 5.166], [6.022, 3.593, 4.253], [1.657, 5.095, 10.858], [11.27, 11.178, 2.031], [1.6, 7.679, 11.068], [9.076, 3.623, 8.12], [7.912, 6.309, 2.733], [7.028, 4.463, 0.806], [7.738, 1.49, 4.362], [4.073, 4.132, 10.719], [7.474, 6.953, 0.189], [6.041, 5.824, 9.971], [2.026, 2.497, 11.404], [7.942, 1.353, 8.651], [3.111, 5.661, 2.712], [11.018, 4.902, 9.244], [9.407, 1.728, 6.334], [10.247, 0.673, 4.117], [1.386, 0.652, 9.617], [10.698, 11.439, 8.786], [5.427, 1.144, 5.362], [6.318, 0.191, 10.37], [2.481, 4.74, 6.587], [3.098, 0.018, 5.773], [0.838, 0.488, 7.054], [2.476, 10.197, 7.853], [11.303, 2.371, 8.602], [3.342, 7.931, 1.451], [9.452, 9.273, 9.48]], "Si": [[6.501, 2.351, 5.055], [0.239, 0.88, 8.503], [1.828, 10.909, 6.524], [7.715, 1.034, 10.244], [10.351, 3.601, 2.497], [4.848, 11.578, 9.797], [9.026, 8.153, 8.34], [4.127, 6.922, 2.593], [10.265, 3.467, 9.253], [3.881, 1.419, 5.679], [1.428, 5.295, 2.848], [9.271, 1.837, 4.703], [6.999, 5.953, 1.508], [10.004, 10.665, 10.03], [11.331, 0.864, 2.922], [1.789, 2.566, 3.935], [8.346, 2.357, 7.44], [1.094, 4.733, 5.718], [7.558, 6.228, 10.365], [4.622, 5.251, 9.644], [2.487, 3.748, 10.508], [1.974, 6.488, 10.055], [1.784, 7.803, 1.04], [0.451, 10.582, 0.78], [2.219, 0.943, 10.941], [8.411, 3.688, 11.608], [3.265, 3.766, 7.614], [11.394, 6.015, 8.15], [4.089, 10.059, 8.118]]}}, "run_times": ["melt and quench on the learned potential PET-MAD-S 1.6 (with VASP's single points, to correct its pressure), 6 runs (99 atoms): 6,465 to 7,270 s each on 4 vCPUs (AMD EPYC).", "r²SCAN+rVV10 relaxation in VASP, 6 runs (99 atoms): 261 to 1,475 s each on 16 vCPUs (AMD EPYC, Intel Xeon).", "r²SCAN response to a field in VASP, 4 runs (99 atoms): 767 to 1,570 s each on 16 vCPUs (AMD EPYC, Intel Xeon).", "r²SCAN+rVV10 force constants in VASP, 4 runs (99 atoms): 610 to 938 s each on 16 vCPUs (AMD EPYC, Intel Xeon).", "r²SCAN+rVV10 elastic constants in VASP, 6 runs (99 atoms): 670 to 1,034 s each on 16 vCPUs (AMD EPYC, Intel Xeon).", "HSE06 levels in VASP, 4 runs (99 atoms): 135 to 214 s each on 16 vCPUs (AMD EPYC, Intel Xeon).", "r²SCAN optical spectrum in VASP, 4 runs (99 atoms): 458 to 959 s each on 16 vCPUs (AMD EPYC, Intel Xeon).", "r²SCAN response to a field in VASP (again, by damped steps, as the Born charges had missed their sum rule) (99 atoms): 2,000 s on 16 vCPUs (Intel Xeon)."]}